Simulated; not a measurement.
{"formula": "LuSi", "space_group": "Cmcm", "property": "electric field gradients and quadrupole couplings", "method": {"name": "r²SCAN", "program": "dft", "known_error": "In our tests on 74 crystals, 83 quadrupole couplings of various elements lay typically 10% from the measured ones, and within 25% four times in five, though small ones can be far off."}, "notes": ["The gradients are for atoms at rest. Vzz is the tensor's principal value of largest size. A coupling is the size of eQVzz/h, for the isotope's tabulated quadrupole moment Q (Stone, IAEA, INDC(NDS)-0833, 2021).", "Spin–orbit coupling is left out, which can move the gradients at and beside Lu. In our tests it moved some heavy elements' by next to nothing, and Bi's in Bi₂Se₃ by over half."], "caution": "Some of these results are doubtful; see the notes after them.", "values": {"sites": {"Lu": {"Vzz_1e21_V_per_m2": -3.69, "asymmetry": 0.46, "Vzz_axis": "along c", "isotope": "175Lu", "quadrupole_coupling_size_MHz": 312, "highest_NQR_line_MHz": 65.3}, "Si": {"Vzz_1e21_V_per_m2": -2.57, "asymmetry": 0.54}}}, "structure": {"cell": {"a": 4.135, "b": 10.231, "c": 3.75}, "sites": [["Lu", "4c", 0, 0.1403, 0.25], ["Si", "4c", 0, 0.4213, 0.25]], "relaxed_in": "r²SCAN", "starting_structure": "a calculated one from the Materials Project"}, "ground_state": {"method": "r²SCAN", "program": "dft", "energy_above_hull_meV_per_atom": 0, "magnetic_order": "none"}, "notes_on_the_results": {"notes": ["At Si, a coarser mesh of k-points may change the gradient by up to a quarter, or by 0.04 × 10²¹ V/m² where it is small."]}, "run_times": {"this_property": ["r²SCAN single point with electric field gradients, 2 runs (4 atoms): 12 s (4,800 k-points) and 23 s (12,800 k-points) on 16 vCPUs (AMD EPYC)."]}}